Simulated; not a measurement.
{"formula": "Ni4Rh3Ir", "space_group": "C2/m", "property": "orbital make-up of the electronic states", "method": {"name": "r²SCAN, with Löwdin's projections of the states", "program": "our DFT code", "known_error": "In our tests on 61 crystals, our DFT code and VASP agreed within 0.05 eV on a centre and 1 point on a share nine times in ten, but another choice of orbitals often changes a share by 10 to 60% of itself, and typically moves a centre by 0.1 eV, or by 0.3 for an early metal's d and 0.7 for a metal's p."}, "notes": ["Our DFT code projects the states on free atoms' orbitals, made orthogonal by Löwdin's method, and our own script averages over energy, so counts and shares are approximate.", "A shell's centre is the mean energy of the middle 80% of its filled states, over all its element's atoms, and its marks are the means around their 10% and 90% points. Its count includes its share of the bonds, so a formally empty shell has one too.", "Energies are from the Fermi level, and states are counted down to −12 eV. A shell may have gaps between its marks, so its centre is a mean and needn't be a level. Weight in a distant band can pull a mark far out, and the centre too.", "Densities of states are of both spins, and are converged to about 5%, except beside narrow peaks and in dips. Those at the Fermi level are averaged over about 0.1 eV, so beside a steep edge they take in its tail.", "The rest of the states lies in shells that aren't named, such as most elements' outer s, or in no orbital, as between the atoms. Most metals' empty p shells aren't projected on, so their neighbours' counts and shares take in part of that weight.", "These states are calculated without spin–orbit coupling, which would split Ir 5d.", "The remaining notes are on the crystal's structure and ground state.", "The magnetic orders were compared without spin–orbit coupling, which is strong on Rh and Ir, and can change which is lowest.", "r²SCAN can give a metal moments that are too large, or that the real one lacks, and can choose the wrong order."], "caution": "The crystal's structure or ground state is in some doubt; see the notes after the results.", "structure": {"cell": {"a": 8.173, "b": 3.708, "c": 7.405, "beta": 116.95}, "sites": [["Ni", "4i", 0.2497, 0, 0.3758], ["Ni", "4i", 0.2503, 0, 0.8744], ["Rh", "2a", 0, 0, 0], ["Rh", "4i", 0.4977, 0, 0.2493], ["Ir", "2c", 0, 0, 0.5]], "relaxed_in": "r²SCAN", "starting_structure": "a calculated one from the Alexandria database"}, "values": {"filled_shells": {"Ni 3d": {"electrons_per_atom": 8.7, "centre_eV": -2.34, "lower_mark_eV": -4.4, "upper_mark_eV": -0.8}, "Rh 4d": {"electrons_per_atom": 8.3, "centre_eV": -3.02, "lower_mark_eV": -5.4, "upper_mark_eV": -0.6}, "Ir 5d": {"electrons_per_atom": 8.0, "centre_eV": -3.37, "lower_mark_eV": -5.7, "upper_mark_eV": -0.6}}, "states_at_the_fermi_level_per_eV_per_atom": 1.13, "mean_states_per_eV_per_atom_in_ranges_from_the_fermi_level": {"−1.5 to 0 eV": 1.55, "−0.3 to 0 eV": 1.16, "0 to 0.3 eV": 1.23, "0 to 1.5 eV": 0.85}, "shares_at_the_fermi_level_percent": {"Ni 3d": 46, "Rh 4d": 36, "Ir 5d": 12, "the rest": 7}, "states_at_the_fermi_level_per_eV_per_atom_of_its_element": {"Ni 3d": 1.03, "Rh 4d": 1.07, "Ir 5d": 1.09}}, "ground_state": {"method": "r²SCAN", "program": "our DFT code", "energy_above_hull_meV_per_atom": 62, "magnetic_order": "ferromagnetic", "kind_of_order_is_decided_in_this_method": false}, "notes_on_the_results": {"notes": ["Within 1.5 eV of the Fermi level the density of states, per eV and atom and averaged over about 0.1 eV, is highest (2.17) at the lower end of that range. Within 1.5 eV of the Fermi level it is lowest (0.32) at the upper end of that range.", "The remaining notes are on the crystal's structure and ground state.", "The magnetic order is undecided, since the lowest states are too close to rank with confidence."]}, "run_times": {"this_property": ["Our DFT code, r²SCAN single point with density of states (8 atoms, 11×11×11 k-mesh, 20×20×20 k-mesh for the density of states, spin-polarised): 4.1 min on 16 vCPUs (AMD EPYC)."]}}